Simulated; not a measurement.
{"formula": "Cu2GaAl3", "space_group": "P-4m2", "property": "surface energy and work function", "of": {"face": "(1 0 0)", "termination": "half a plane of CuGaAl, with CuAl2 at 2.02 Å beneath it as cut"}, "method": {"name": "r²SCAN on a slab", "program": "dft", "known_error": "In our r²SCAN tests, work functions were 0.2 eV too low on average and up to 0.7 (37 faces of 16 crystals), and five elements' mean surface energies within 21% of measurement; compounds' are untested."}, "notes": ["The surface stress is rough: in our test on one face of a metal, it went from 0.8 to 1.9 N/m with the mesh and the thickness.", "The cut leaves half of one plane on each side, and a face that ends in a whole plane can have very different values.", "The cut breaks 12.9 Cu–Al (2.48 to 2.49 Å), 12.9 Ga–Al (2.86 to 2.87 Å), 8.6 Al–Al (2.86 Å) and 4.3 Cu–Ga (2.49 Å) bonds per nm², for the two new faces together.", "The slab is bare and stoichiometric. A learned potential (PET-OMat) chose its cut and starting positions, from which r²SCAN relaxed it. A reconstruction may have been missed, and no other thickness was tried."], "values": {"surface_energy_J_per_m2": 1.46, "work_function_eV": 4.43, "tensile_surface_stress_averaged_over_directions_N_per_m": 0.3, "outer_atoms_move_out_from_slab_middle_A": {"Cu": -0.07, "Ga": -0.2, "Al": -0.15}}, "structure": {"cell": {"a": 4.05, "c": 5.732}, "sites": [["Cu", "2g", 0, 0.5, 0.2515], ["Ga", "1a", 0, 0, 0], ["Al", "1b", 0.5, 0.5, 0], ["Al", "1c", 0.5, 0.5, 0.5], ["Al", "1d", 0, 0, 0.5]], "relaxed_in": "r²SCAN", "starting_structure": "a calculated one from the Open Quantum Materials Database", "slab": {"atoms": 48, "thickness_A": 16.2, "surface_cell": {"a": 4.05, "b": 11.46, "gamma": 90.0}}}, "ground_state": {"method": "r²SCAN", "program": "dft", "energy_above_hull_meV_per_atom": 3, "magnetic_order": "none"}, "notes_on_the_results": {"notes": ["Another cut of this face gives 1.36 J/m², as the mean of its two sides."]}, "run_times": {"this_property": ["The learned potential PET-OMat, first guess at the structure, which DFT may not use (6 atoms): 8 s on 4 vCPUs (AMD EPYC).", "The learned potential PET-OMat, screening and relaxations of candidate slabs, 3 runs (at most 112 atoms): from 41 s (1 face) to 3.8 min (12 faces) on 16 vCPUs (AMD EPYC), summing to 5.2 min.", "r²SCAN relaxation in a fixed cell, 5 runs (cell with vacuum, 4 steps): from 11 s (18 atoms, 81 k-points) to 45 s (48 atoms, 36 k-points) on 16 vCPUs (AMD EPYC), summing to 2.3 min.", "r²SCAN single point, 7 runs: from 15 s (12 atoms, 1,200 k-points) to 79 s (48 atoms, 70 k-points, cell with vacuum) on 16 vCPUs (Intel Xeon), summing to 5.8 min.", "r²SCAN single point, 3 runs (6 atoms): from 46 s (2,352 k-points) to 89 s (2,240 k-points) on 4 vCPUs (Intel Xeon), summing to 3.3 min.", "Together these used 3.8 vCPU-hours.", "These runs were for 5 cuts of its faces together."]}}